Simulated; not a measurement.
{"formula": "RbNdTe2", "space_group": "R-3m", "property": "effective masses", "method": {"name": "r²SCAN+rVV10 without spin–orbit coupling or phonons, as the bare bands' conductivity masses, averaged over each edge's carriers at 300 K", "program": "Our DFT code and BoltzTraP2 26.3.1", "known_error": "We have no test with 4f electrons in the core, and in our tests against HSE06 with spin–orbit coupling, r²SCAN's mean masses were 8% off for the electrons of 12 semiconductors and 13% off for the holes of nine, which were mostly too light."}, "notes": ["A carrier's mass is the harmonic mean over directions.", "The distance to the next band is the least at one k-point, among the states within 0.1 eV of the edge.", "Spin–orbit coupling on its heavy atoms can change the masses markedly.", "Real 4f levels, which are left out, can lie within the gap, and then take the place of a band edge.", "Spin–orbit coupling splits a degenerate valence top, and can make the holes' density-of-states mass lighter.", "Coordinates of k are in the reciprocal axes of the conventional cell.", "The remaining notes are on the crystal's structure and ground state.", "Nd is calculated as trivalent, with its 4f electrons held in the core, so their moment and levels are left out. Its PAW file is pslibrary's, regenerated with an added f projector that was set by agreement with VASP.", "The gap in r²SCAN+rVV10 is typically 20 to 30% too narrow, by our tests.", "With spin–orbit coupling a gap in r²SCAN+rVV10 is usually too narrow, so it needn't be nearer the real one than the gap without.", "The ground state's values with spin–orbit coupling are our DFT code's without it, plus the changes that VASP finds in r²SCAN, since our DFT code can't add it with our PAW files that hold 4f electrons in the core."], "caution": "The crystal's structure or ground state is in some doubt; see the notes after the results.", "structure": {"cell": {"a": 4.608, "c": 25.35}, "sites": [["Rb", "3a", 0, 0, 0], ["Nd", "3b", 0, 0, 0.5], ["Te", "6c", 0, 0, 0.2361]], "relaxed_in": "r²SCAN+rVV10", "starting_structure": "a measured one from the Crystallography Open Database"}, "values": {"electron_mass_mₑ": 0.49, "electron_masses_by_direction_mₑ": {"in the ab plane": 0.42, "along c": 0.72}, "electron_density_of_states_mass_mₑ": 1.3, "effective_density_of_conduction_states_at_300_K_per_cm3": 3.7e+19, "conduction_bottom_at": "zone-boundary point k = (0, 0.5, 1)", "distance_to_the_next_conduction_band_eV": 1.95, "hole_mass_mₑ": 0.55, "hole_masses_by_direction_mₑ": {"in the ab plane": 0.4, "along c": 2.3}, "hole_density_of_states_mass_mₑ": 1.1, "effective_density_of_valence_states_at_300_K_per_cm3": 2.8e+19, "valence_top_at": "Γ", "distance_to_the_next_valence_band_eV": 0.0}, "ground_state": {"method": "r²SCAN+rVV10", "program": "our DFT code", "energy_above_hull_meV_per_atom": 0, "magnetic_order_without_4f_moments": "none"}, "notes_on_the_results": {"notes": ["Two bands meet at the valence top.", "The remaining notes are on the crystal's structure and ground state.", "The ground state's band edges weren't searched for again with spin–orbit coupling, so its gap with that may be too wide."]}, "run_times": {"this_property": ["Our DFT code, r²SCAN+rVV10 single point with band energies, 4 runs (4 atoms, 64 k-points): from 9 s (bands at 48 k-points) to 23 s (bands at 250 k-points) on 4 vCPUs (AMD EPYC), summing to 74 s.", "Our DFT code, r²SCAN+rVV10 single point with band energies, 2 runs (4 atoms, 64 k-points, bands at 320 k-points): 10 s each on 16 vCPUs (AMD EPYC).", "BoltzTraP2, band interpolation and Boltzmann transport (4 atoms, 4 bands, 726 irreducible k-points): 37 s on 4 vCPUs (AMD EPYC).", "Together these used 13 vCPU-minutes."]}}